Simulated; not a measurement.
{"formula": "Cu2ZnSiSe3S", "space_group": "Cm", "property": "lattice thermal conductivity", "of": {"temperature_K": 300}, "method": {"name": "the phonons' Boltzmann equation with three-phonon, four-phonon and isotope scattering, and wave-like tunnelling between branches, on forces from r²SCAN", "program": "The DFT code, phono3py 4.13 and FourPhonon 1.3, with our own scripts for the force constants", "known_error": "In our test of r²SCAN near 300 K on 44 crystals that are bonded in three dimensions, it lay typically 13% above single crystals' measured values and 50% above polycrystals', and one in ten was off by a factor of 2."}, "notes": ["Se and S are ordered here on sites with like surroundings, over which a real sample may mix them at random. The conductivity is the ordered model's. Scattering by disorder is left out, so the disordered alloy's may be several times lower, above all where it mixes unlike masses.", "The conductivity is a mean over directions, for the perfect lattice as it is at 0 K, whether or not that survives to this temperature.", "The force constants were fitted to the forces in 178 randomly displaced supercells, with Born charges found by perturbation theory with r²SCAN.", "The strongest bonds set the cubic forces' share, which says little of a loosely held atom.", "The carriers' medians are weighted by the heat that each mode carries, and that of the free path needn't be the product of the other two. These medians follow whichever modes still carry the heat, so more scattering can raise them.", "Branches are counted from the lowest at each wavevector.", "The phonons' mesh has 1,458 wavevectors, and a listed mode's share of the heat is that of all its equivalent wavevectors together. The modes nearest Γ also stand for the longer waves that the mesh misses, so their shares, and those of the lowest frequencies, depend on the mesh.", "Tunnelling between branches is in the conductivity, and is left out of the shares of the heat and of the medians.", "The grains' walls are taken to scatter every phonon. The values by axis within one grain have the bulk crystal's tunnelling.", "An element's sites are numbered in the order in which the structure lists them.", "Wavevectors q are in the reciprocal axes of the conventional cell.", "The remaining notes are on the crystal's structure and ground state.", "r²SCAN puts Cu's and Ag's filled d levels too high, so such a compound's gap is typically 0.6 to 1.1 eV too narrow, and can close."], "structure": {"cell": {"a": 7.674, "b": 7.729, "c": 6.656, "beta": 124.82}, "sites": [["Cu", "4b", 0, 0.235, 0], ["Zn", "2a", 0.4854, 0, 0.4802], ["Si", "2a", 0.9984, 0, 0.4817], ["Se", "2a", 0.6321, 0, 0.2303], ["Se", "4b", 0.1197, 0.2372, 0.736], ["S", "2a", 0.1079, 0, 0.2447]], "relaxed_in": "r²SCAN", "starting_structure": "a calculated one from the Open Quantum Materials Database"}, "values": {"conductivity_W_per_m_K": 5.3, "conductivity_by_axis_W_per_m_K": {"a": 5.3, "b": 5.2, "c": 5.2}, "isotopically_pure_conductivity_W_per_m_K": 5.3, "conductivity_in_100_nm_grains_W_per_m_K": 2.2, "conductivity_by_axis_within_one_100_nm_grain_W_per_m_K": {"a": 2.4, "b": 2.3, "c": 2.1}, "frequency_below_which_heat_is_carried_in_100_nm_grains_cm-1": {"50%": 46, "90%": 89}, "percent_of_heat_by_the_lowest_three_branches_in_100_nm_grains": 81, "lattice_thermal_diffusivity_mm2_per_s": 2.8, "isochoric_heat_capacity_MJ_per_m3_K": 1.88, "heat_carriers": {"median_free_path_nm": 160, "median_speed_km_per_s": 2.5, "median_lifetime_ps": 56, "percent_of_heat_capacity_that_carries_half_the_heat": 0.25}, "frequency_below_which_heat_is_carried_cm-1": {"50%": 31, "90%": 61}, "percent_of_heat_by_frequency_cm-1": {"0 to 20": 26, "20 to 30": 18, "30 to 40": 21, "40 to 50": 14, "50 to 60": 11, "60 to 70": 3, "70 to 80": 2, "80 to 90": 2, "over 90": 4}, "percent_of_heat_by_branch": {"1": 36, "2": 31, "3": 25, "4": 1, "5": 1, "6": 2, "7 to 24": 4}, "modes_that_carry_the_most_heat": [{"branch": 1, "at": "q = (1/9, 1/9, 0)", "equivalent_wavevectors": 4, "frequency_cm-1": 18, "speed_km_per_s": 2.7, "lifetime_ps": 210, "percent_of_heat": 3.3}, {"branch": 1, "at": "q = (1/9, 1/9, −1/9)", "equivalent_wavevectors": 4, "frequency_cm-1": 17, "speed_km_per_s": 2.8, "lifetime_ps": 190, "percent_of_heat": 3.1}, {"branch": 3, "at": "q = (0, 1/9, 0)", "equivalent_wavevectors": 2, "frequency_cm-1": 24, "speed_km_per_s": 4.9, "lifetime_ps": 120, "percent_of_heat": 2.9}, {"branch": 2, "at": "q = (1/9, 0, 0)", "equivalent_wavevectors": 2, "frequency_cm-1": 14, "speed_km_per_s": 2.4, "lifetime_ps": 350, "percent_of_heat": 2.7}, {"branch": 3, "at": "q = (1/9, 1/9, −1/9)", "equivalent_wavevectors": 4, "frequency_cm-1": 36, "speed_km_per_s": 4.6, "lifetime_ps": 60, "percent_of_heat": 2.7}, {"branch": 3, "at": "q = (1/9, 1/9, 0)", "equivalent_wavevectors": 4, "frequency_cm-1": 36, "speed_km_per_s": 4.6, "lifetime_ps": 55, "percent_of_heat": 2.5}, {"branch": 3, "at": "q = (0, 0, 1/9)", "equivalent_wavevectors": 2, "frequency_cm-1": 31, "speed_km_per_s": 4.4, "lifetime_ps": 94, "percent_of_heat": 2.4}, {"branch": 2, "at": "q = (1/9, 0, −1/9)", "equivalent_wavevectors": 2, "frequency_cm-1": 13, "speed_km_per_s": 2.3, "lifetime_ps": 330, "percent_of_heat": 2.4}], "heat_capacity_weighted_anharmonic_linewidth_percent_of_frequency": 2.4, "cubic_forces_at_classical_thermal_displacements_percent_of_harmonic": 21, "four_phonon_percent_of_heat_carrying_phonons_scattering": 11, "tunnelling_percent_of_conductivity": 2}, "ground_state": {"method": "r²SCAN", "program": "dft", "energy_above_hull_meV_per_atom": 10, "magnetic_order": "none"}, "notes_on_the_results": {"notes": ["The conductivity would be 13% higher without four-phonon scattering, and unchanged in the relaxation-time approximation.", "Our own correction for the longest sound waves, which phono3py's mesh samples poorly, gives 18% of the conductivity.", "Tunnelling isn't calculated again for the mean values without four-phonon scattering, with one isotope of each element and in grains, but is held at 0.11 W/(m K).", "By the fitted force constants, the lowest optical mode at Γ is 68 cm⁻¹, moving the atoms mostly along b, with 39% of its kinetic energy on Cu, 34% on Se (23% on Se2 and 10% on Se1) and 25% on Zn; and the lowest mode of the waves that double the cell, at q = (1, 0, 1/2), is 50 cm⁻¹, moving the atoms mostly along a, with 57% of its kinetic energy on Cu and 43% on Se (42% on Se2).", "A separate calculation of its harmonic spectrum, by frozen waves, found no imaginary mode at its own wavevectors."]}, "run_times": {"this_property": ["Drawing of randomly displaced supercells: 1 s on 4 vCPUs (Intel Xeon).", "r²SCAN single point, 82 runs: from 12 s (40 atoms, 9 k-points) to 41 s (40 atoms, 24 k-points) on 16 vCPUs (AMD EPYC), summing to 23 min.", "r²SCAN single point, 100 runs: from 21 s (24 atoms, 9 k-points) to 72 s (40 atoms, 2×2×2 k-mesh) on 4 vCPUs (AMD EPYC), summing to 66 min.", "r²SCAN DFPT permittivity and Born charges with their ground state (8 atoms, 128 k-points, 432-point k-mesh for the density and further k-points of its own for the field's response): 2.6 min on 16 vCPUs (AMD EPYC).", "phono3py and FourPhonon, phonon Boltzmann transport with three-phonon scattering and randomly sampled four-phonon processes, after a fit of force constants to given forces (8 atoms, 1,458 three-phonon q-points): 4.8 min on 16 vCPUs (Intel Xeon).", "Together these used 12 vCPU-hours."]}}